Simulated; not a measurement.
{"formula": "TlGaTe2", "space_group": "I4/mcm", "property": "refractive index and optical absorption", "method": {"name": "r²SCAN+rVV10 by independent particles, moved to HSE06's gap, without excitons, local fields, phonons or spin–orbit coupling", "program": "dft", "known_error": "In our tests on 54 crystals with direct gaps over 1.2 eV, it missed the refractive index measured below the gap by 3% on average, while Abbe numbers were about a quarter too high, and absorption near the edge was often only half the measured."}, "notes": ["If p, d or f levels of Tl and Te form a band edge, spin–orbit coupling mixes them, which can brighten a weak or forbidden transition, though not one that parity forbids, and can shrink the spread between polarisations.", "The onsets share the error of HSE06's gap. In our tests on 56 compounds of Tl, Pb or Bi, HSE06 without spin–orbit coupling missed the measured gap by 0.5 eV on average, and was usually too wide.", "Coordinates of k are in the reciprocal axes of the conventional cell.", "The remaining notes are on the crystal's structure and ground state.", "Without spin–orbit coupling, a narrow gap in r²SCAN+rVV10 of a compound of Sb, Te, Hg or Tl can be too wide as well as too narrow.", "With spin–orbit coupling a gap in r²SCAN+rVV10 is usually too narrow, so it needn't be nearer the real one than the gap without."], "caution": "Some of these results are doubtful; see the notes after them.", "values": {"refractive_index_at_long_wavelengths": 3.42, "electronic_permittivity": 11.7, "refractive_index_at_589_nm": 4.19, "refractive_index_at_589_nm_by_polarisation": {"across c": 4.02, "along c": 4.52}, "birefringence_at_long_wavelengths": 0.149, "birefringence_at_589_nm": 0.499, "abbe_number": null, "onset_of_direct_absorption_at_1_per_μm_eV": 1.37, "onset_above_band_gap_eV": 0.46, "onset_of_direct_absorption_at_10_per_μm_eV": 2.14, "direct_absorption_at_589_nm_per_μm": 9.7, "efficiency_of_an_ideal_solar_cell_0.5_μm_thick_by_direct_absorption_percent": 18.9}, "structure": {"cell": {"a": 8.465, "c": 6.837}, "sites": [["Tl", "4a", 0, 0, 0.25], ["Ga", "4b", 0, 0.5, 0.25], ["Te", "8h", 0.1691, 0.6691, 0]], "relaxed_in": "r²SCAN+rVV10", "starting_structure": "a measured one from the Crystallography Open Database"}, "ground_state": {"method": "r²SCAN+rVV10", "program": "dft", "energy_above_hull_meV_per_atom": 0, "magnetic_order": "none"}, "notes_on_the_results": {"notes": ["Every transition is moved up by 0.16 eV, which makes the least direct gap 0.91 eV, as in HSE06. That is also its band gap.", "The transition across r²SCAN+rVV10's least direct gap, at a point near k = (1, 0, 0.13), is forbidden or nearly so: its Kane energy 2|p|²/m is under 0.01 eV. The first transition at that point whose mean Kane energy is 1 eV or more lies 1.40 eV higher.", "Direct absorption that is under 1 per μm, but can still matter in a thick piece, begins at the least direct gap of 0.91 eV.", "Some polarisation reaches 1 per μm at 1.34 eV, and at 1.73 eV all of them do, a spread of 0.39 eV. By axis, it is first reached at 1.34 eV across c and 1.73 eV along c.", "Up to 8 eV, the mean ε₂, smoothed, has a peak of 17 at 3.4 eV.", "Light of 589 nm lies above the direct gap, so the index there is the real part of a complex one, which we haven't tested and which can change fast with the wavelength. The mean index rises by 0.3775 from 656 to 486 nm, for an Abbe number of 8.5, which doesn't count, since the crystal absorbs at or near those wavelengths.", "Sunlight (AM1.5G) offers 52.1 mA/cm² above the band gap of 0.90 eV, of which a film 500 nm thick on a mirror, with no reflection at its front, absorbs 33.9. With only the radiative loss of a perfect absorber with that gap, a film's efficiency would be 18.9%.", "Spin–orbit coupling, which is left out, narrows the least direct gap by 0.20 eV, and may move the onsets by as much. The absorption at 589 nm could then be much stronger."]}, "run_times": {"this_property": ["HSE06 single point with band energies (8 atoms, 4×4×4 k-mesh, bands at 6 k-points): 34 s on 16 vCPUs (Intel Xeon).", "r²SCAN+rVV10 single point with independent-particle optics, 2 runs (8 atoms, 5×5×5 k-mesh): 20 s (1 k-point for the optics, 14 empty bands) and 95 s (44 empty bands) on 4 vCPUs (AMD EPYC).", "Together these used 17 vCPU-minutes."]}}